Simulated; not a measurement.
{"formula": "GeAs2O7", "space_group": "P-1", "property": "refractive index and optical absorption", "method": {"name": "r²SCAN by independent particles, moved to HSE06's gap, without excitons, local fields, phonons or spin–orbit coupling", "program": "dft", "known_error": "In our tests on 54 crystals with direct gaps over 1.2 eV, it missed the refractive index measured below the gap by 3% on average, while Abbe numbers were about a quarter too high, and absorption near the edge was often only half the measured."}, "notes": ["The remaining notes are on the crystal's structure and ground state.", "The gap in r²SCAN is typically 20 to 30% too narrow, by our tests."], "structure": {"cell": {"a": 4.831, "b": 7.012, "c": 7.926, "alpha": 90.84, "beta": 92.68, "gamma": 104.26}, "sites": [["Ge", "1a", 0, 0, 0], ["Ge", "1h", 0.5, 0.5, 0.5], ["As", "2i", 0.0267, 0.6346, 0.2589], ["As", "2i", 0.3987, 0.7642, 0.8084], ["O", "2i", 0.1426, 0.8384, 0.1498], ["O", "2i", 0.1501, 0.3387, 0.5699], ["O", "2i", 0.1949, 0.5398, 0.8786], ["O", "2i", 0.2091, 0.9326, 0.822], ["O", "2i", 0.311, 0.2088, 0.0619], ["O", "2i", 0.3205, 0.5535, 0.2997], ["O", "2i", 0.4425, 0.7309, 0.6022]], "relaxed_in": "r²SCAN", "starting_structure": "a guess, made by putting other elements into another crystal's structure, and relaxing or resizing it with learned potentials"}, "values": {"refractive_index_at_long_wavelengths": 1.74, "electronic_permittivity": 3.03, "refractive_index_at_589_nm": 1.76, "refractive_index_at_589_nm_by_polarisation": {"at 43° from b": 1.74, "at 28° from c": 1.77, "at 43° from a": 1.77}, "birefringence_at_long_wavelengths": 0.029, "birefringence_at_589_nm": 0.031, "abbe_number": 48, "onset_of_direct_absorption_at_1_per_μm_eV": 5.47, "onset_above_band_gap_eV": 0.72, "onset_of_direct_absorption_at_10_per_μm_eV": 6.05, "direct_absorption_at_589_nm_per_μm": 0, "efficiency_of_an_ideal_solar_cell_0.5_μm_thick_by_direct_absorption_percent": 0.0}, "ground_state": {"method": "r²SCAN", "program": "dft", "energy_above_hull_meV_per_atom": 0, "magnetic_order": "none"}, "notes_on_the_results": {"notes": ["Every transition is moved up by 1.26 eV, which makes the least direct gap 4.80 eV, as in HSE06. The band gap in HSE06 is 4.75 eV, and without phonons nothing is absorbed between the two.", "The transition across r²SCAN's least direct gap, at Γ, is forbidden or nearly so: its Kane energy 2|p|²/m is under 0.01 eV. The first transition at that point whose mean Kane energy is 1 eV or more lies 0.67 eV higher.", "Direct absorption that is under 1 per μm, but can still matter in a thick piece, begins at the least direct gap of 4.80 eV.", "Some polarisation reaches 1 per μm at 5.38 eV, and at 5.66 eV all of them do, a spread of 0.27 eV. The first polarisation lies at 41° from b and the last at 49° from c, 69° apart.", "Up to 12 eV, the mean ε₂, smoothed, has a peak of 2.4 at 7.7 eV.", "The onsets share the error of HSE06's gap. In our tests on crystals other than halides to which it gave 4 to 6 eV, HSE06 missed 14 measured band gaps by 0.4 eV on average, nearly always too narrow, and 28 edges of absorption by as much, either way."]}, "run_times": {"this_property": ["HSE06 single point with band energies (20 atoms, 24 k-points, bands at 4 k-points): 36 s on 16 vCPUs (AMD EPYC).", "r²SCAN single point with independent-particle optics, 2 runs (20 atoms, 72 k-points): 14 s (1 k-point for the optics, 34 empty bands) and 3.2 min (58 empty bands) on 16 vCPUs (AMD EPYC).", "Together these used 65 vCPU-minutes."]}}